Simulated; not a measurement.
{"formula": "VIr3In2", "space_group": "P4/mmm", "property": "relaxed structure and formation energy", "method": {"name": "r²SCAN", "program": "our DFT code", "known_error": "On magnetic metals in our tests, it missed measured formation enthalpies by 0.08 eV per atom and volumes by 2% on average. Its competing phases and elements may have used any of our builds. Put on one zero, their energies agreed within 0.13 meV per atom in nine of ten, but about one magnetic run in fifty ended in another state."}, "notes": ["The values with spin–orbit coupling rest on a further run, with no atom moved and the spins started along c. All the others leave it out. In our tests on six compounds, our DFT code and VASP differed by 0.01 eV per atom on average in the coupling's effect on the formation energy.", "The hull is built from a list of measured and predicted phases of these elements, in the same method. Most of those were relaxed by a learned potential and then loosely by DFT, which in a few left the potential's cell as it was.", "In our tests the cohesive energies of 22 transition metals missed by 0.4 eV per atom on average, and a compound carries its elements' errors in proportion.", "The states at the Fermi level are averaged over about 0.1 eV.", "A label such as Ir1 counts that element's sites, in the structure's order.", "The formation energy is relative to bcc V, fcc Ir and tetragonal In.", "Our list of phases has no other structure of this formula, so none was compared.", "r²SCAN can give a metal moments that are too large, or that the real one lacks, and can choose the wrong order."], "caution": "Some of these results are doubtful; see the notes after them.", "structure": {"cell": {"a": 2.938, "c": 10.974}, "sites": [["V", "1a", 0, 0, 0], ["Ir", "1d", 0.5, 0.5, 0.5], ["Ir", "2h", 0.5, 0.5, 0.1447], ["In", "2g", 0, 0, 0.328]], "relaxed_in": "r²SCAN", "before_relaxation": {"source": "a guess, made by putting other elements into a known structure and scaling its cell", "space_group": "P4/mmm", "cell": {"a": 3.03, "c": 10.492}, "sites": [["V", "1a", 0, 0, 0], ["Ir", "1d", 0.5, 0.5, 0.5], ["Ir", "2h", 0.5, 0.5, 0.1892], ["In", "2g", 0, 0, 0.3438]]}}, "values": {"formation_energy_eV_per_atom": -0.295, "energy_above_hull_meV_per_atom": 138, "cohesive_energy_eV_per_atom": 5.43, "band_gap_eV": 0.0, "states_at_fermi_level_per_eV_per_atom": 0.52, "unenhanced_sommerfeld_coefficient_mJ_per_K2_per_mol_of_atoms": 1.23, "density_g_per_cm3": 15.03, "volume_Å3_per_atom": 15.79, "magnetic_order": "antiferromagnetic", "kind_of_order_is_decided_in_this_method": false, "net_moment_μB_per_formula_unit": 0.0, "formation_energy_with_spin_orbit_eV_per_atom": -0.28, "band_gap_with_spin_orbit_eV": 0.0, "states_at_fermi_level_with_spin_orbit_per_eV_per_atom": 0.57, "dimensions_of_bonding": 3, "is_polar": false, "nearest_neighbours_Å": {"V–Ir": 2.62, "Ir–In": 2.81}, "neighbours": {"V": "8 Ir at 2.62 Å and 4 V at 2.94 Å [distorted cuboctahedron]", "Ir1": "8 In at 2.81 Å and 4 Ir at 2.94 Å [cuboctahedron]", "Ir2": "4 V at 2.62 Å, 4 In at 2.89 Å and 4 Ir at 2.94 Å", "In": "8 Ir (4 at 2.81 and 4 at 2.89 Å) and 4 In at 2.94 Å [cuboctahedron]"}, "shortest_distances_of_other_pairs_Å": {"V–In": 3.6}, "lowest_mixture_of_other_formulas": [{"formula": "IrIn3", "space_group": "Pnma", "share_of_atoms": 0.444, "formation_energy_eV_per_atom": -0.269, "structure_is_from": "the Materials Project"}, {"formula": "VIr3", "space_group": "P6_3/mmc", "share_of_atoms": 0.444, "formation_energy_eV_per_atom": -0.554, "structure_is_from": "the Materials Project"}, {"formula": "VIr", "space_group": "Cmmm", "share_of_atoms": 0.111, "formation_energy_eV_per_atom": -0.605, "structure_is_from": "the Materials Project"}], "energy_above_that_mixture_meV_per_atom": 138}, "notes_on_the_results": {"notes": ["DFT reaches this structure both by itself and after a learned potential has taken the relaxation's first steps. No distortion of lower symmetry was looked for, except any that an order of spins or orbitals brings, so the crystal may be unstable against one.", "The crystal's relaxation moved far from the starting structure.", "The VIr₃ in the mixture lies 19 meV per atom below a measured form, which is in space group Pm-3m (COD 1538096).", "The magnetic order is undecided, since the lowest states are too close to rank with confidence."]}, "run_times": {"relaxation_and_ground_state": ["The learned potential PET-OMat, first guess at the structure, which DFT may not use (6 atoms): 10 s on 4 vCPUs (AMD EPYC).", "Our DFT code, r²SCAN single point, 9 runs: from 6 s (6 atoms, 484 k-points, light settings) to 27 s (6 atoms, 1,152 k-points, spin-polarised) on 4 vCPUs (AMD EPYC), summing to 2.3 min.", "Our DFT code, r²SCAN single point, 6 runs (spin-polarised): from 17 s (12 atoms, 576 k-points) to 69 s (24 atoms, 288 k-points) on 16 vCPUs (AMD EPYC), summing to 3.2 min.", "Our DFT code, r²SCAN relaxation, 2 runs (spin-polarised): 9 s (6 atoms, 392 k-points, 5 steps) and 90 s (24 atoms, 112 k-points, 8 steps) on 16 vCPUs (AMD EPYC).", "Our DFT code, r²SCAN relaxation (6 atoms, 243 k-points, spin-polarised, 7 steps): 19 s on 4 vCPUs (AMD EPYC).", "Our DFT code, r²SCAN single point, 2 runs (12 atoms, 256 k-points, spin-polarised, light settings): 52 to 61 s each on 4 vCPUs (AMD EPYC).", "Our DFT code, r²SCAN single point, 2 runs (12 atoms, 256 k-points, spin-polarised, light settings): 20 to 23 s each on 16 vCPUs (AMD EPYC).", "Our DFT code, r²SCAN single point with band energies (12 atoms, 576 k-points, bands at 126 k-points, spin-polarised): 27 s on 16 vCPUs (AMD EPYC).", "Our DFT code, r²SCAN single point with density of states (12 atoms, 98 k-points, 784-point k-mesh for the density of states, spin-polarised): 13 s on 16 vCPUs (AMD EPYC).", "Our DFT code, r²SCAN+SOC single point with density of states (12 atoms, 98 k-points, 784-point k-mesh for the density of states): 43 s on 16 vCPUs (AMD EPYC).", "Together these used 2.2 vCPU-hours."]}}